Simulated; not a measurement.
{"formula": "VRu3Si2", "space_group": "P4/mmm", "property": "magnetic moments under pressure", "method": {"name": "r²SCAN, from cells of slightly less and more volume with the shape and atoms relaxed, at 0 K", "program": "dft", "known_error": "In our tests of r²SCAN on three strongly magnetic metals, the net moment's fall with pressure was within 12% of the measured one in two of them, but three times too small in YFe₂, and in 29 crystals whose d ln m/d ln V was 1 or more, another meta-GGA found no magnetic order in half, and typically differed by a factor of two in the rest."}, "notes": ["The remaining notes are on the crystal's structure and ground state.", "r²SCAN can give a metal moments that are too large, or that the real one lacks, and can choose the wrong order."], "caution": "The crystal's structure or ground state is in some doubt; see the notes after the results.", "values": {"log_moment_slope_with_log_volume": 2.31, "hydrostatic_bulk_modulus_GPa": 271}, "structure": {"cell": {"a": 2.921, "c": 8.937}, "sites": [["V", "1a", 0, 0, 0], ["Ru", "1d", 0.5, 0.5, 0.5], ["Ru", "2h", 0.5, 0.5, 0.1785], ["Si", "2g", 0, 0, 0.335]], "relaxed_in": "r²SCAN", "starting_structure": "a calculated one from the Alexandria database"}, "ground_state": {"method": "r²SCAN", "program": "dft", "energy_above_hull_meV_per_atom": 63, "magnetic_order": "ferromagnetic", "kind_of_order_is_decided_in_this_method": false}, "notes_on_the_results": {"notes": ["With 2% less and more volume (steps of 0.02 in ln V), and the shape and atoms relaxed, in the same magnetic order, the pressure changes by +5.67 and −5.17 GPa, which is a bulk modulus of 271 GPa. Each 1% of volume changes a by 0.33% and c by 0.33%.", "The integral of the spin density's size, which is 0.24 μB per atom, changes by −4.62% when squeezed and by +4.63% when stretched, so d ln m/d ln V is 2.31. The net moment changes by −0.027 and +0.023 μB per formula unit.", "The remaining notes are on the crystal's structure and ground state.", "The magnetic order is undecided, since the lowest states are too close to rank with confidence."]}, "run_times": {"this_property": ["r²SCAN relaxation in a fixed cell, 7 runs (6 atoms, 1,152 k-points, spin-polarised): from 6 s (1 step) to 26 s (3 steps) on 16 vCPUs, summing to 85 s."]}}